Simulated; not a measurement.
{"series": "A metal's adatom takes a ligand from the terrace and desorbs (the metal and its face: Ru on Ru(0001); the atoms of that element that it already has: 3; its other ligands, which are O atoms: 0; the atoms of that element on the cell's terrace: 9)", "what_changes": "the element that it takes", "about": "These values are gathered from the members' own records, and the series may have further members that aren't given here. A pair of members is compared in the methods that have both. The methods disagree on it if two put it in opposite orders, each by more than any stated margin, and it's otherwise too close to tell if one is within that margin. Signs are counted likewise. A percentage is null where the mean size is within the margin. Agreement between methods doesn't show that they're right.", "quantities": [{"quantity": "the barrier to the ligand's uptake, from the lowest earlier minimum, in eV", "methods_and_checks": ["Plane-wave PAW DFT on slabs in the DFT code, with no zero-point terms. A learned potential proposed the structures, r²SCAN+rVV10 converged them, and any other method is a single point on those. This sort of step hasn't been checked against measurements. In a related check of 14 measured bonds of H, O, Cl and I atoms to metals, r²SCAN+rVV10 overbound by a mean 12% (28% in the four with a halogen), where RPBE erred by 5%. RPBE has no dispersion term, so can put a state that dispersion binds, as it does a large adsorbed molecule, far too high. The methods' agreement is therefore also counted without it. Each member's path starts from just one arrangement. So a difference of several tenths of an eV, or as much as a barrier itself, may only reflect the side from which the ligand comes, or a missed path."], "members": [{"member": "O", "note": "Its own record lists a doubt. Its saddle is very loose, or another motion's. The barrier's saddle is that of a move before the uptake, with the new bond's atoms still 3.0 Å apart. The new bond forms over another saddle than the barrier's, which r²SCAN+rVV10 puts at +0.75 eV from the surface before the step.", "r²SCAN+rVV10": 0.79, "rev-vdW-DF2": 0.8}, {"member": "F", "note": "Its own record lists a doubt. Its path ends 0.44 eV above the lowest adsorbed product found.", "r²SCAN+rVV10": 0.24, "rev-vdW-DF2": 0.46, "RPBE": 0.27}]}, {"quantity": "the reaction energy of the ligand's uptake, to the lowest adsorbed product found, in eV", "methods_and_checks": ["Plane-wave PAW DFT on slabs in the DFT code, with no zero-point terms. A learned potential proposed the structures, r²SCAN+rVV10 converged them, and any other method is a single point on those. This sort of step hasn't been checked against measurements. In a related check of 14 measured bonds of H, O, Cl and I atoms to metals, r²SCAN+rVV10 overbound by a mean 12% (28% in the four with a halogen), where RPBE erred by 5%. RPBE has no dispersion term, so can put a state that dispersion binds, as it does a large adsorbed molecule, far too high. The methods' agreement is therefore also counted without it."], "members": [{"member": "O", "note": "Its own record lists a doubt.", "r²SCAN+rVV10": 0.53}, {"member": "F", "note": "Its own record lists a doubt.", "r²SCAN+rVV10": -0.44, "rev-vdW-DF2": -0.1, "RPBE": -0.21}]}, {"quantity": "the desorption energy of the lowest adsorbed product found, in eV", "methods_and_checks": ["Plane-wave PAW DFT on slabs in the DFT code, with no zero-point terms. A learned potential proposed the structures, r²SCAN+rVV10 converged them, and any other method is a single point on those. This sort of step hasn't been checked against measurements. In a related check of 14 measured bonds of H, O, Cl and I atoms to metals, r²SCAN+rVV10 overbound by a mean 12% (28% in the four with a halogen), where RPBE erred by 5%. RPBE has no dispersion term, so can put a state that dispersion binds, as it does a large adsorbed molecule, far too high. The methods' agreement is therefore also counted without it."], "members": [{"member": "O", "note": "Its own record lists a doubt.", "r²SCAN+rVV10": 3.49, "rev-vdW-DF2": 2.84, "RPBE": 1.14}, {"member": "F", "note": "Its own record lists a doubt.", "r²SCAN+rVV10": 3.48, "rev-vdW-DF2": 3.06, "RPBE": 1.25}], "agreement": {"margin": 0.03, "all methods but RPBE": {"on_each_member's_sign": {"agree": 2, "disagree": 0}, "on_each_pair's_order": {"agree": 0, "disagree": 0, "too_close_to_tell": 1}}, "all methods": {"on_each_member's_sign": {"agree": 2, "disagree": 0}, "on_each_pair's_order": {"agree": 0, "disagree": 0, "too_close_to_tell": 1}}, "rev-vdW-DF2 against r²SCAN+rVV10": {"on_each_member's_sign": {"agree": 2, "disagree": 0}, "on_each_pair's_order": {"agree": 0, "disagree": 0, "too_close_to_tell": 1}, "mean_difference": -0.535, "mean_absolute_difference_as_percent_of_the_mean_size": 15.4, "mean_absolute_difference_in_changes_between_members_as_percent_of_their_mean_size": null}, "RPBE against r²SCAN+rVV10": {"on_each_member's_sign": {"agree": 2, "disagree": 0}, "on_each_pair's_order": {"agree": 0, "disagree": 0, "too_close_to_tell": 1}, "mean_difference": -2.29, "mean_absolute_difference_as_percent_of_the_mean_size": 65.7, "mean_absolute_difference_in_changes_between_members_as_percent_of_their_mean_size": null}}}, {"quantity": "the reaction energy, to the product in the gas, in eV", "methods_and_checks": ["Plane-wave PAW DFT on slabs in the DFT code, with no zero-point terms. A learned potential proposed the structures, r²SCAN+rVV10 converged them, and any other method is a single point on those. This sort of step hasn't been checked against measurements. In a related check of 14 measured bonds of H, O, Cl and I atoms to metals, r²SCAN+rVV10 overbound by a mean 12% (28% in the four with a halogen), where RPBE erred by 5%. RPBE has no dispersion term, so can put a state that dispersion binds, as it does a large adsorbed molecule, far too high. The methods' agreement is therefore also counted without it."], "members": [{"member": "O", "note": "Its own record lists a doubt.", "r²SCAN+rVV10": 4.02, "rev-vdW-DF2": 3.39}, {"member": "F", "note": "Its own record lists a doubt.", "r²SCAN+rVV10": 3.04, "rev-vdW-DF2": 2.97, "RPBE": 1.04}]}]}